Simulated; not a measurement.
{"formula": "C10H6N2O6Re2", "space_group": "P2_1/m", "property": "electric field gradients and quadrupole couplings", "method": {"name": "r²SCAN+rVV10", "program": "dft", "known_error": "In our tests on 74 crystals, 83 quadrupole couplings of various elements lay typically 10% from the measured ones, and within 25% four times in five, though small ones can be far off."}, "notes": ["The gradients are for atoms at rest. Vzz is the tensor's principal value of largest size. A coupling is the size of eQVzz/h, for the isotope's tabulated quadrupole moment Q (Stone, IAEA, INDC(NDS)-0833, 2021). A site's number counts its element's sites in the structure's order. The gradients are calculated with harder PAW data than usual, which can change the gradients at elements other than Re by about a tenth.", "Spin–orbit coupling is left out, which can move the gradients at and beside Re. In our tests it moved some heavy elements' by next to nothing, and Bi's in Bi₂Se₃ by over half.", "Our tests had no ²H, and no ¹⁴N in a molecule. Where water or a CH₃, NH₃ or NH₄ group turns, a measured coupling is an average, and can be far smaller.", "The remaining notes are on the crystal's structure and ground state.", "In a crystal of molecules, the gap in r²SCAN+rVV10 was typically 35 to 45% narrower than by G₀W₀ in our tests."], "structure": {"cell": {"a": 5.475, "b": 15.452, "c": 7.844, "beta": 100.26}, "sites": [["Re", "4f", 0.1466, 0.1592, 0.2596], ["C", "4f", 0.0169, 0.1317, 0.4646], ["C", "4f", 0.0811, 0.5824, 0.876], ["C", "4f", 0.3829, 0.0656, 0.3024], ["C", "4f", 0.369, 0.1634, 0.9092], ["C", "4f", 0.4651, 0.2055, 0.7786], ["O", "4f", 0.0624, 0.6159, 0.4119], ["O", "4f", 0.2252, 0.5403, 0.9653], ["O", "4f", 0.5222, 0.009, 0.3234], ["N", "4f", 0.2881, 0.2065, 0.0346], ["H", "2e", 0.3507, 0.25, 0.3655], ["H", "2e", 0.9226, 0.25, 0.2027], ["H", "4f", 0.3574, 0.0938, 0.9161], ["H", "4f", 0.4657, 0.6677, 0.3188]], "relaxed_in": "r²SCAN+rVV10", "starting_structure": "a measured one from the Crystallography Open Database"}, "values": {"sites": {"Re": {"Vzz_1e21_V_per_m2": -20.0, "asymmetry": 0.72, "Vzz_axis": "at 38° to the line to its nearest atom, an H", "isotope": "187Re", "quadrupole_coupling_size_MHz": 939, "highest_NQR_line_MHz": 260}, "C1": {"Vzz_1e21_V_per_m2": -7.45, "asymmetry": 0.03}, "C2": {"Vzz_1e21_V_per_m2": -7.21, "asymmetry": 0.03}, "C3": {"Vzz_1e21_V_per_m2": -7.38, "asymmetry": 0.04}, "C4": {"Vzz_1e21_V_per_m2": 4.17, "asymmetry": 0.75}, "C5": {"Vzz_1e21_V_per_m2": 4.61, "asymmetry": 0.14}, "O1": {"Vzz_1e21_V_per_m2": 0.2, "asymmetry": 0.69, "isotope": "17O", "quadrupole_coupling_size_MHz": 0.125, "highest_NQR_line_MHz": 0.035}, "O2": {"Vzz_1e21_V_per_m2": -0.85, "asymmetry": 0.48, "isotope": "17O", "quadrupole_coupling_size_MHz": 0.528, "highest_NQR_line_MHz": 0.152}, "O3": {"Vzz_1e21_V_per_m2": -0.47, "asymmetry": 0.51, "isotope": "17O", "quadrupole_coupling_size_MHz": 0.291, "highest_NQR_line_MHz": 0.084}, "N": {"Vzz_1e21_V_per_m2": -6.89, "asymmetry": 0.52, "isotope": "14N", "quadrupole_coupling_size_MHz": 3.41, "highest_NQR_line_MHz": 3.0}, "H1": {"Vzz_1e21_V_per_m2": -0.63, "asymmetry": 0.79, "isotope": "2H", "quadrupole_coupling_size_MHz": 0.044, "highest_NQR_line_MHz": 0.042}, "H2": {"Vzz_1e21_V_per_m2": -0.68, "asymmetry": 0.76, "isotope": "2H", "quadrupole_coupling_size_MHz": 0.047, "highest_NQR_line_MHz": 0.044}, "H3": {"Vzz_1e21_V_per_m2": 2.64, "asymmetry": 0.07, "isotope": "2H", "quadrupole_coupling_size_MHz": 0.183, "highest_NQR_line_MHz": 0.14}, "H4": {"Vzz_1e21_V_per_m2": 2.7, "asymmetry": 0.04, "isotope": "2H", "quadrupole_coupling_size_MHz": 0.187, "highest_NQR_line_MHz": 0.142}}}, "ground_state": {"method": "r²SCAN+rVV10", "program": "dft", "energy_above_hull_meV_per_atom": 320, "magnetic_order": "none"}, "notes_on_the_results": {"notes": ["By Löwdin's projections, Re's d orbitals hold 5.96 electrons, and dxy + dx²−y² − (dxz + dyz)/2 − dz² is +0.02, with z along the axis of Vzz. These counts move charge from anions to cations, so they compare only between sites with like neighbours, and to about 0.03 electron. A positive imbalance makes Vzz more positive, but uneven p orbitals, which aren't counted, often outweigh it.", "The remaining notes are on the crystal's structure and ground state.", "Its volume ends 7% smaller than in the measured structure from which it began. The calculation leaves out thermal and zero-point expansion."]}, "run_times": {"this_property": ["r²SCAN+rVV10 single point with electric field gradients (52 atoms, 72 k-points, 800 eV cutoff): 63 s on 16 vCPUs (AMD EPYC).", "r²SCAN+rVV10 single point (52 atoms, 72 k-points): 24 s on 16 vCPUs (AMD EPYC).", "Together these used 23 vCPU-minutes."]}}